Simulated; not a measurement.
{"formula": "Ba2MnZrS5", "space_group": "Cmc2_1", "property": "band gap and magnetic moments under pressure", "method": {"name": "r²SCAN+rVV10, from cells of slightly less and more volume with the shape and atoms relaxed, at 0 K", "program": "dft", "known_error": "In our tests of r²SCAN on nine mostly stiff crystals without moments, the gap's dE/d ln V was on average 1.0 eV from the measured one and its dE/dP 7 meV per GPa, though a soft crystal's error per GPa can be many times that, and those tests say nothing of a magnet's slopes."}, "notes": ["The remaining notes are on the crystal's structure and ground state.", "Without a U, the gap in r²SCAN+rVV10 of a compound with moments on an open d shell can be several times too narrow.", "r²SCAN+rVV10 can choose the wrong magnetic order, or give one to a crystal that really has none."], "values": {"gap_slope_with_pressure_meV_per_GPa": -52.3, "gap_slope_with_log_volume_eV": 2.56, "least_direct_gap_slope_with_log_volume_eV": 2.66, "log_moment_slope_with_log_volume": 0.09, "hydrostatic_bulk_modulus_GPa": 48.9}, "structure": {"cell": {"a": 4.003, "b": 17.737, "c": 12.677}, "sites": [["Ba", "4a", 0, 0.1101, 0], ["Ba", "4a", 0, 0.1279, 0.3745], ["Mn", "4a", 0, 0.4409, 0.2395], ["Zr", "4a", 0, 0.2081, 0.6681], ["S", "4a", 0, 0.0614, 0.6382], ["S", "4a", 0, 0.2867, 0.0357], ["S", "4a", 0, 0.3079, 0.3062], ["S", "4a", 0, 0.3472, 0.6835], ["S", "4a", 0, 0.5004, 0.4025]], "relaxed_in": "r²SCAN+rVV10", "starting_structure": "a calculated one from the Alexandria database"}, "ground_state": {"method": "r²SCAN+rVV10", "program": "dft", "energy_above_hull_meV_per_atom": 30, "band_gap_eV": 0.93, "magnetic_order": "antiferromagnetic"}, "notes_on_the_results": {"notes": ["With 2% less and more volume (steps of 0.02 in ln V), and the shape and atoms relaxed, in the same magnetic order, the pressure changes by +1.03 and −0.93 GPa, which is a bulk modulus of 48.9 GPa. Each 1% of volume changes a by 0.22%, b by 0.44% and c by 0.34%.", "The r²SCAN+rVV10 gap changes by −53 meV when squeezed and by +50 meV when stretched, so dE/d ln V is 2.56 eV and dE/dP is −52.3 meV per GPa.", "The least direct gap changes by −54 meV when squeezed and by +52 meV when stretched, so its dE/d ln V is 2.66 eV and its dE/dP is −54.4 meV per GPa.", "The integral of the spin density's size, which is 0.54 μB per atom, changes by −0.19% when squeezed and by +0.18% when stretched, so d ln m/d ln V is 0.09."]}, "run_times": {"this_property": ["r²SCAN+rVV10 relaxation in a fixed cell, 7 runs (36 atoms, 48 k-points, spin-polarised): from 72 s (3 steps) to 2.2 min (5 steps) on 16 vCPUs (AMD EPYC), summing to 12 min.", "r²SCAN+rVV10 single point with band energies, 3 runs (36 atoms, 48 k-points, bands at 23 k-points, spin-polarised): 62 to 68 s each on 16 vCPUs (AMD EPYC), summing to 3.3 min.", "Together these used 4.0 vCPU-hours."]}}